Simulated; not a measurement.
{"formula": "BaAg5S4", "space_group": "P-1", "property": "relaxed structure and formation energy", "method": {"name": "r²SCAN+rVV10", "program": "dft", "known_error": "On compounds with a large volume per atom in our tests, it missed measured formation enthalpies by 0.06 eV per atom and volumes by 1.7% on average. Its competing phases and elements may have used any of our builds. Put on one zero, their energies agreed within 0.13 meV per atom in nine of ten, but about one magnetic run in fifty ended in another state."}, "notes": ["The hull is built from a list of measured and predicted phases of these elements, in the same method. Most of those were relaxed by a learned potential and then loosely by DFT, which in a few left the potential's cell as it was.", "In our tests the cohesive energies of 22 transition metals missed by 0.4 eV per atom on average, and a compound carries its elements' errors in proportion.", "The states at the Fermi level are averaged over about 0.1 eV.", "A label such as Ag1 counts that element's sites, in the structure's order.", "The formation energy is relative to fcc Ag, bcc Ba and orthorhombic S₈.", "Our list of phases has no other structure of this formula, so none was compared."], "caution": "Some of these results are doubtful; see the notes after them.", "structure": {"cell": {"a": 4.452, "b": 7.148, "c": 8.749, "alpha": 66.25, "beta": 79.26, "gamma": 91.34}, "sites": [["Ag", "1a", 0, 0, 0], ["Ag", "2i", 0.2095, 0.3068, 0.1069], ["Ag", "2i", 0.4345, 0.7082, 0.2167], ["Ba", "1f", 0.5, 0, 0.5], ["S", "2i", 0.0722, 0.917, 0.2834], ["S", "2i", 0.3298, 0.5779, 0.8017]], "relaxed_in": "r²SCAN+rVV10", "before_relaxation": {"source": "a calculated one from the Alexandria database", "space_group": "P-1", "cell": {"a": 4.613, "b": 7.35, "c": 8.799, "alpha": 66.23, "beta": 77.59, "gamma": 87.81}, "sites": [["Ag", "1a", 0, 0, 0], ["Ag", "2i", 0.2022, 0.3159, 0.1047], ["Ag", "2i", 0.4306, 0.7087, 0.2157], ["Ba", "1f", 0.5, 0, 0.5], ["S", "2i", 0.0925, 0.9372, 0.2759], ["S", "2i", 0.3524, 0.5837, 0.8009]]}}, "values": {"formation_energy_eV_per_atom": -0.483, "energy_above_hull_meV_per_atom": 122, "cohesive_energy_eV_per_atom": 3.52, "band_gap_eV": 0.0, "states_at_fermi_level_per_eV_per_atom": 0.44, "unenhanced_sommerfeld_coefficient_mJ_per_K2_per_mol_of_atoms": 1.05, "density_g_per_cm3": 5.37, "volume_Å3_per_atom": 24.89, "magnetic_order": "ferromagnetic", "kind_of_order_is_decided_in_this_method": false, "net_moment_μB_per_formula_unit": 0.74, "dimensions_of_bonding": 3, "is_polar": false, "nearest_neighbours_Å": {"Ag–S": 2.37, "Ba–S": 3.06}, "neighbours": {"Ag1": "2 S at 2.39 Å (180° apart) and 6 Ag (2 at 2.90, 2 at 3.01 and 2 at 3.17 Å)", "Ag2": "4 S (1 at 2.53, 2 at 2.57 and 1 at 2.64 Å) and 2 Ag at 2.90 and 3.02 Å [AgS₄, with angles of 96 to 142°]", "Ag3": "2 S at 2.37 Å (163° apart) and 3 Ag (1 at 3.01, 1 at 3.02 and 1 at 3.17 Å)", "Ba": "6 S (2 at 3.06, 2 at 3.10 and 2 at 3.13 Å) [BaS₆ octahedron, angles 79 to 101°]", "S1": "3 Ag (1 at 2.37, 1 at 2.39 and 1 at 2.57 Å) and 2 Ba at 3.10 and 3.13 Å", "S2": "4 Ag at 2.37 to 2.64 Å and 1 Ba at 3.06 Å"}, "shortest_distances_of_other_pairs_Å": {"Ag–Ba": 3.74}, "lowest_mixture_of_other_formulas": [{"formula": "BaAg8S5", "space_group": "P2_1/m", "share_of_atoms": 0.817, "formation_energy_eV_per_atom": -0.47, "structure_is_from": "the Materials Project"}, {"formula": "BaS3", "space_group": "P-42_1m", "share_of_atoms": 0.1, "formation_energy_eV_per_atom": -1.321, "structure_is_from": "the Materials Project"}, {"formula": "BaAg2S2", "space_group": "R-3", "share_of_atoms": 0.083, "formation_energy_eV_per_atom": -1.068, "structure_is_from": "our own calculations"}], "energy_above_that_mixture_meV_per_atom": 122}, "notes_on_the_results": {"notes": ["DFT reaches this structure both by itself and after a learned potential has taken the relaxation's first steps. No distortion of lower symmetry was looked for, except any that an order of spins or orbitals brings, so the crystal may be unstable against one.", "Through its 2 S, Ag1 shares corners with 4 Ag (Ag–S–Ag 71 to 83°) and 4 Ba. Through its 4 S, Ag2 shares edges with 2 Ag and 2 Ba, and corners with 7 Ag (Ag–S–Ag 71 to 142°) and 1 Ba. Through its 2 S, Ag3 shares corners with 5 Ag (Ag–S–Ag 76 to 142°) and 3 Ba. Through its 6 S, Ba shares edges with 4 Ag and 2 Ba, and corners with 12 Ag.", "The BaAg₂S₂ in the mixture lies 15 meV per atom below a measured form, which is in space group P-3m1 (COD 1509711).", "The magnetic order is undecided, since a rougher run with opposed spins, which are slight within the atomic spheres, ended near or below parallel spins and wasn't followed up. DFT often gives a metal weak moments that the real one lacks, so this one's may not be real."]}, "run_times": {"relaxation_and_ground_state": ["The learned potential PET-MAD, first guess at the structure, which DFT may not use (10 atoms): 11 s on 4 vCPUs (Intel Xeon).", "r²SCAN+rVV10 single point, 13 runs: from 9 s (10 atoms, 45 k-points, spin-polarised) to 38 s (10 atoms, 396 k-points, spin-polarised) on 16 vCPUs (AMD EPYC), summing to 4.4 min.", "r²SCAN+rVV10 relaxation, 3 runs (10 atoms, spin-polarised): from 8 s (60 k-points, 2 steps) to 49 s (160 k-points, 7 steps) on 16 vCPUs (AMD EPYC), summing to 75 s.", "r²SCAN+rVV10 single point with band energies, 3 runs (10 atoms, 396 k-points, spin-polarised): from 31 s (bands at 15 k-points) to 53 s (bands at 482 k-points) on 16 vCPUs (AMD EPYC), summing to 2.0 min.", "Together these used 2.1 vCPU-hours."]}}